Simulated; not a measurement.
{"material": "amorphous SiO₂/largely crystalline HfO₂ with an oxide layer of 75% B and 25% Zr", "family": "dipole layers between amorphous silica and largely crystalline hafnia", "design": {"dopant": "B", "codopant": "Zr", "share": 25}, "added_cations_1e14_per_cm2": {"B": 5.44, "Zr": 1.81}, "method": "Learned potentials made this structure. NEP89 quenched the two films, and PET-MAD relaxed them, and then, with every mass set to 25 u, melted the middle of the stack at 5000 K, held it at 3200 K for 4.5 ps, cooled it to 1400 K in 9 ps and then to 100 K, and relaxed it. r²SCAN at 500 eV (PAW, Γ point, dipole correction) then relaxed it for up to 12 steps, towards 0.12 eV/Å. Atoms tagged 0 stayed where the potentials put them, and those tagged 2 moved as one body. The undoped stacks' and crystalline oxides' values were calculated beforehand in the DFT code, with the same PAW files. A threshold shift is the vacuum step of a blank, which is the same stack with a layer of HfO₂, less this stack's.", "check_against_measurements": "This method missed its check: for six elements, differences between mean shifts were 0.32 V off, where 0.25 was allowed and predicting no change gives 0.44. That supports a large change's direction, and not its size. The other quantities are unchecked. No measured shift was compared for B. No measured shift was compared for Zr.", "limits": "There is no silicon channel, gate metal or fixed charge, and the layer was put at the interface by hand. The potentials have no explicit long-range electrostatics. PET-MAD's energies favour large dipoles more than r²SCAN's do, so it probably exaggerates differences between layers. The slab's free faces can set its gap. The melt's height is fixed by an assumed volume for each oxide, which the added thickness mostly repeats.", "note": "This is one small glass. Its step scatters from glass to glass by 0.6 to 1.2 V, depending on the layer, so only the mean of many is a prediction. A state's shares are as the DFT code divides it among the atoms, and another division would give other shares.", "zero_of_the_shifts": "The blank only adds HfO₂ to HfO₂, which should shift nothing, yet its vacuum step lies 0.26 ± 0.05 V from that of the stack with no layer, for an unknown cause. So the zero of these shifts is unsure by about that much, and those from the blank were mostly more negative than the measured ones. This layer's mean shift is negative from the blank and positive from the stack with no layer, so the calculation doesn't show which way it moves a threshold.", "threshold_shift_of_all_cells_V": {"mean": -0.006, "standard_error": 0.083, "cells": 126, "mean_from_the_stack_with_no_layer": 0.252}, "r2SCAN": {"vacuum_step_hafnia_less_silica_eV": -1.751, "slab_gap_eV": 3.896, "highest_filled_state_shares": {"O": 0.94, "Si": 0.0, "Hf": 0.03, "B": 0.02, "Zr": 0.01}, "lowest_empty_state_shares": {"O": 0.39, "Si": 0.0, "Hf": 0.6, "B": 0.0, "Zr": 0.0}, "threshold_shift_V": 0.369, "largest_force_left_eV_per_angstrom": 0.104, "dopants": {"B": {"effective_coordination_number": 2.96, "oxygen_bond_angstrom": 1.369, "share_of_its_oxygens_on_Si": 0.12, "share_of_its_oxygens_on_Hf": 0.71}, "Zr": {"effective_coordination_number": 4.41, "oxygen_bond_angstrom": 2.007, "share_of_its_oxygens_on_Si": 0.3, "share_of_its_oxygens_on_Hf": 0.4}}, "Si_O_Si_bridges": 45, "oxygens_on_one_Si": 6, "O_O_bonds": 0}, "structure_from_the_learned_potentials": {"cell_angstrom": [10.5, 10.5, 29.0], "elements": "O O O O O O O O Si O Si O O O Si O Si O O Si O Si O O Si Si Si O O O Si O O O Si O Si O O O Si O O O O O O O O Si Si Si Si O Si O O O O Si O O Si O Si O Si O O O Si Si Hf O O Hf Hf O O O O Hf O O O O O Hf O Hf O O O O Hf O O Hf O Hf O Hf O O O O O O Hf O O O O Hf Hf Hf O Hf O O Hf O O O Hf O Hf O O O Hf Hf O O Hf O Hf O O O Hf O Hf O O O B O B O O O O O B O O B Zr O O O B Zr B", "tags": "001010101101101100101000000111100101010101101000101000101111001110101011212122221212212111121121211212122211222212112122112122122122112111121211111111111111111111111", "positions_angstrom": [[5.346, 7.885, 5.625], [6.791, 5.822, 6.026], [7.829, 10.013, 10.434], [0.037, 2.566, 6.841], [6.161, 6.233, 12.023], [3.437, 4.273, 8.26], [8.377, 4.895, 12.165], [1.665, 0.792, 5.873], [3.474, 8.889, 11.389], [6.859, 2.059, 9.989], [1.586, 2.216, 6.635], [7.179, 4.987, 9.895], [10.478, 9.291, 10.716], [2.336, 8.826, 7.371], [7.884, 0.913, 9.578], [1.879, 3.327, 10.265], [7.77, 0.373, 6.474], [4.191, 5.452, 6.001], [5.851, 3.688, 11.684], [1.474, 7.513, 7.848], [5.453, 1.097, 11.918], [8.383, 5.905, 6.295], [7.542, 0.557, 8.069], [5.347, 9.317, 7.821], [9.937, 8.491, 6.085], [5.214, 8.133, 8.936], [2.143, 9.734, 6.01], [2.099, 0.566, 15.501], [4.738, 8.331, 12.219], [3.879, 8.609, 9.815], [9.305, 10.327, 11.096], [5.153, 6.782, 8.021], [8.458, 3.424, 8.16], [4.622, 10.152, 14.162], [2.932, 2.97, 9.075], [3.219, 10.407, 11.967], [5.375, 6.476, 6.424], [7.312, 8.508, 12.643], [8.534, 5.994, 7.92], [2.098, 8.109, 11.734], [9.028, 3.075, 6.662], [9.084, 8.766, 14.62], [9.819, 4.861, 9.963], [8.937, 9.77, 6.174], [10.215, 6.872, 11.556], [9.098, 7.178, 5.548], [3.725, 9.862, 5.569], [1.899, 6.135, 7.068], [9.421, 1.212, 10.171], [8.52, 4.809, 9.03], [6.182, 7.807, 11.73], [2.922, 4.879, 6.829], [5.168, 9.394, 6.193], [10.449, 7.977, 7.539], [8.086, 9.535, 13.63], [0.84, 8.941, 5.306], [6.323, 7.945, 10.098], [9.036, 10.498, 12.693], [6.997, 10.362, 14.558], [1.76, 3.539, 11.876], [6.382, 10.398, 5.76], [2.355, 1.893, 8.021], [0.773, 7.879, 10.844], [4.244, 2.398, 9.883], [5.541, 2.324, 10.859], [8.192, 1.866, 5.966], [4.221, 0.769, 12.943], [2.261, 3.598, 6.037], [1.377, 7.288, 9.446], [8.988, 4.465, 5.81], [9.814, 5.302, 11.526], [6.881, 4.917, 11.493], [3.949, 2.346, 23.269], [3.933, 7.346, 19.532], [2.66, 4.099, 23.639], [0.388, 2.982, 14.407], [1.283, 4.098, 22.169], [0.161, 9.348, 21.872], [7.941, 5.841, 21.678], [7.935, 9.343, 21.678], [3.924, 4.387, 19.225], [3.946, 9.346, 23.27], [9.154, 4.257, 19.312], [5.414, 5.847, 21.871], [5.1, 7.596, 23.69], [6.727, 3.944, 19.998], [2.687, 9.346, 21.686], [5.666, 3.806, 18.1], [3.505, 5.86, 15.304], [2.868, 2.7, 19.535], [10.31, 1.853, 18.612], [7.905, 7.595, 23.63], [6.928, 0.53, 20.042], [4.096, 3.433, 16.546], [1.282, 7.599, 22.171], [9.74, 4.485, 14.862], [2.654, 0.596, 23.641], [5.544, 7.775, 18.379], [1.467, 7.622, 20.018], [3.951, 5.846, 23.267], [5.866, 4.541, 14.283], [6.534, 4.098, 22.164], [4.654, 9.643, 19.032], [10.346, 7.599, 23.694], [5.102, 4.097, 23.692], [2.657, 7.599, 23.642], [7.128, 2.198, 18.037], [2.048, 3.439, 15.437], [9.194, 9.346, 23.262], [2.691, 5.85, 21.686], [0.164, 2.349, 21.873], [5.41, 9.349, 21.874], [2.32, 9.794, 17.735], [9.196, 2.348, 23.262], [0.734, 0.834, 16.931], [3.141, 9.495, 15.89], [5.097, 0.598, 23.694], [5.931, 0.526, 18.279], [7.904, 0.599, 23.627], [10.344, 0.597, 23.691], [2.788, 9.103, 19.549], [6.755, 7.715, 20.103], [7.907, 4.1, 23.64], [5.291, 10.46, 16.319], [6.527, 0.598, 22.162], [7.938, 2.355, 21.679], [8.311, 9.162, 19.603], [0.166, 5.849, 21.878], [10.348, 4.096, 23.693], [10.117, 1.661, 15.574], [1.281, 0.598, 22.169], [9.196, 5.845, 23.265], [1.516, 4.138, 20.049], [9.17, 7.431, 19.292], [6.53, 7.598, 22.161], [4.198, 7.675, 16.726], [2.471, 5.886, 19.443], [4.62, 1.963, 18.85], [1.438, 0.656, 19.948], [2.689, 2.344, 21.687], [8.005, 5.825, 19.561], [5.411, 2.349, 21.873], [8.352, 2.476, 19.584], [9.494, 0.38, 20.118], [1.668, 8.297, 15.413], [1.275, 2.26, 12.749], [3.35, 6.511, 16.451], [0.447, 4.477, 12.293], [0.099, 0.925, 19.564], [6.655, 4.123, 16.452], [2.496, 6.14, 17.479], [2.15, 2.44, 17.613], [10.106, 9.707, 17.361], [3.923, 2.1, 13.746], [6.75, 4.789, 15.281], [7.744, 5.729, 15.133], [6.346, 5.91, 18.295], [2.786, 3.096, 16.56], [10.297, 8.212, 16.036], [7.057, 9.211, 18.013], [9.699, 6.367, 16.306], [2.99, 4.344, 12.532], [5.722, 10.355, 15.023], [3.954, 4.113, 14.29], [9.062, 5.507, 15.444]]}, "structure_after_r2SCAN": {"cell_angstrom": [10.5, 10.5, 29.0], "elements": "O O O O O O O O Si O Si O O O Si O Si O O Si O Si O O Si Si Si O O O Si O O O Si O Si O O O Si O O O O O O O O Si Si Si Si O Si O O O O Si O O Si O Si O Si O O O Si Si Hf O O Hf Hf O O O O Hf O O O O O Hf O Hf O O O O Hf O O Hf O Hf O Hf O O O O O O Hf O O O O Hf Hf Hf O Hf O O Hf O O O Hf O Hf O O O Hf Hf O O Hf O Hf O O O Hf O Hf O O O B O B O O O O O B O O B Zr O O O B Zr B", "tags": "001010101101101100101000000111100101010101101000101000101111001110101011212122221212212111121121211212122211222212112122112122122122112111121211111111111111111111111", "positions_angstrom": [[5.346, 7.885, 5.625], [6.791, 5.822, 6.026], [7.922, 9.95, 10.372], [0.037, 2.566, 6.841], [6.26, 6.101, 12.064], [3.437, 4.273, 8.26], [8.495, 4.763, 12.163], [1.665, 0.792, 5.873], [3.49, 8.71, 11.409], [6.908, 2.025, 9.976], [1.586, 2.216, 6.635], [7.204, 4.925, 9.936], [10.606, 9.281, 10.59], [2.336, 8.826, 7.371], [7.935, 0.883, 9.567], [1.878, 3.315, 10.244], [7.77, 0.373, 6.474], [4.191, 5.452, 6.001], [5.91, 3.555, 11.716], [1.474, 7.513, 7.848], [5.505, 0.932, 11.782], [8.383, 5.905, 6.295], [7.542, 0.557, 8.069], [5.347, 9.317, 7.821], [9.937, 8.491, 6.085], [5.214, 8.133, 8.936], [2.143, 9.734, 6.01], [2.489, 0.067, 15.377], [4.735, 8.07, 12.209], [3.881, 8.564, 9.824], [9.409, 10.273, 11.004], [5.153, 6.782, 8.021], [8.458, 3.424, 8.16], [4.98, 9.908, 14.05], [2.932, 2.97, 9.075], [3.299, 10.198, 12.06], [5.375, 6.476, 6.424], [7.362, 8.399, 12.576], [8.534, 5.994, 7.92], [2.093, 7.965, 11.742], [9.028, 3.075, 6.662], [9.368, 8.424, 14.357], [9.848, 4.843, 9.925], [8.937, 9.77, 6.174], [10.14, 6.892, 11.488], [9.098, 7.178, 5.548], [3.725, 9.862, 5.569], [1.899, 6.135, 7.068], [9.473, 1.195, 10.144], [8.52, 4.809, 9.03], [6.218, 7.661, 11.712], [2.922, 4.879, 6.829], [5.168, 9.394, 6.193], [10.449, 7.977, 7.539], [8.317, 9.299, 13.52], [0.84, 8.941, 5.306], [6.325, 7.89, 10.095], [9.197, 10.338, 12.613], [7.339, 10.116, 14.558], [1.81, 3.527, 11.852], [6.382, 10.398, 5.76], [2.355, 1.893, 8.021], [0.784, 7.824, 10.804], [4.258, 2.384, 9.87], [5.565, 2.237, 10.815], [8.192, 1.866, 5.966], [4.412, 0.524, 12.916], [2.261, 3.598, 6.037], [1.402, 7.221, 9.43], [8.988, 4.465, 5.81], [9.887, 5.28, 11.485], [6.972, 4.778, 11.541], [4.459, 1.708, 23.146], [4.407, 6.741, 19.428], [3.17, 3.461, 23.516], [0.679, 2.653, 14.508], [1.794, 3.46, 22.047], [0.671, 8.711, 21.75], [8.451, 5.204, 21.556], [8.446, 8.705, 21.555], [4.41, 3.782, 19.127], [4.456, 8.708, 23.147], [9.612, 3.654, 19.139], [5.924, 5.209, 21.749], [5.61, 6.958, 23.568], [7.216, 3.327, 19.876], [3.198, 8.709, 21.564], [6.13, 3.212, 17.936], [3.832, 5.517, 15.159], [3.36, 2.094, 19.42], [10.81, 1.284, 18.58], [8.416, 6.957, 23.508], [7.412, -0.088, 19.92], [4.505, 3.067, 16.446], [1.793, 6.961, 22.048], [9.99, 4.104, 14.923], [3.165, -0.041, 23.518], [5.998, 7.168, 18.268], [1.949, 7.002, 19.903], [4.461, 5.208, 23.144], [6.208, 4.194, 14.21], [7.045, 3.46, 22.042], [5.114, 9.048, 18.952], [10.856, 6.961, 23.572], [5.612, 3.459, 23.569], [3.168, 6.961, 23.52], [7.598, 1.583, 17.91], [2.404, 3.094, 15.425], [9.704, 8.708, 23.139], [3.201, 5.212, 21.563], [0.674, 1.711, 21.75], [5.92, 8.711, 21.752], [2.758, 9.275, 17.62], [9.706, 1.71, 23.14], [1.198, 0.342, 16.848], [3.532, 8.996, 15.764], [5.607, -0.04, 23.571], [6.391, -0.083, 18.172], [8.414, -0.039, 23.504], [10.854, -0.04, 23.568], [3.241, 8.497, 19.417], [7.22, 7.089, 19.973], [8.417, 3.462, 23.517], [5.615, 9.953, 16.241], [7.037, -0.04, 22.039], [8.448, 1.718, 21.556], [8.773, 8.542, 19.474], [0.677, 5.212, 21.755], [10.859, 3.458, 23.57], [10.516, 1.23, 15.596], [1.791, -0.04, 22.046], [9.706, 5.208, 23.142], [2.005, 3.515, 19.937], [9.633, 6.818, 19.199], [7.04, 6.96, 22.038], [4.591, 7.195, 16.661], [2.961, 5.271, 19.34], [5.092, 1.384, 18.676], [1.927, 0.027, 19.845], [3.199, 1.706, 21.565], [8.472, 5.212, 19.427], [5.922, 1.711, 21.751], [8.813, 1.874, 19.45], [9.993, -0.303, 19.975], [2.057, 7.819, 15.252], [1.251, 2.231, 12.666], [3.74, 6.062, 16.369], [0.655, 4.635, 12.199], [0.587, 0.299, 19.478], [7.115, 3.463, 16.264], [2.95, 5.591, 17.391], [2.63, 1.931, 17.497], [10.532, 9.215, 17.17], [4.109, 1.822, 13.754], [7.102, 4.317, 15.214], [8.009, 5.361, 15.214], [6.802, 5.293, 18.151], [3.206, 2.693, 16.479], [10.644, 7.843, 15.743], [7.498, 8.606, 17.879], [10.01, 6.068, 16.238], [3.158, 4.105, 12.508], [6.049, 10.031, 14.946], [4.262, 3.82, 14.166], [9.333, 5.16, 15.469]]}, "run_times": ["melt and quench of 2 cells with the learned potential PET-MAD, 64 runs (165 atoms): 2,003 to 8,393 s each on 4 vCPUs (AMD EPYC, Intel Xeon).", "r²SCAN relaxation, 128 runs (165 atoms): 113 to 844 s each on 16 vCPUs (AMD EPYC, Intel Xeon).", "HSE06 single point, 4 runs (165 atoms): 447 to 680 s each on 16 vCPUs (AMD EPYC, Intel Xeon)."]}